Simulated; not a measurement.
{"formula": "Cu2HgSnSe2S2", "space_group": "Fmm2", "property": "infrared spectrum", "method": {"name": "r²SCAN, from the harmonic vibrations at Γ and the Born charges", "program": "dft", "known_error": "In our tests of r²SCAN on 200 measured infrared and Raman lines of 41 crystals, half of the frequencies were within 1.6% and nine in ten within 7%, soft ones worst, but no intensity was compared with a measurement."}, "notes": ["By symmetry, the optical modes are 3A2, seen in Raman spectra alone; and 6A1 + 6B1 + 6B2, seen in both Raman and infrared spectra.", "Only a few kinds of bond are examined in naming a mode's motion, so it may also stretch others.", "The lines are at their harmonic, transverse frequencies. Stability away from Γ wasn't calculated. Intensities are areas, averaged over directions and for a mole of the formula as it's written. A relative one has the largest as 100, and is null where symmetry forbids the line. Brackets give the direction of the field that is absorbed. Only the main shares of the kinetic energy are given.", "The remaining notes are on the crystal's structure and ground state.", "r²SCAN puts Cu's and Ag's filled d levels too high, so such a compound's gap is typically 0.6 to 1.1 eV too narrow, and can close."], "caution": "Some of these results are doubtful; see the notes after them.", "values": {"infrared_active_lines": 18, "strongest_line_cm-1": null}, "structure": {"cell": {"a": 8.085, "b": 8.092, "c": 11.226}, "sites": [["Cu", "8b", 0.25, 0.25, 0], ["Hg", "4a", 0, 0, 0.2313], ["Sn", "4a", 0, 0, 0.7334], ["Se", "8c", 0, 0.2435, 0.8793], ["S", "8d", 0.2387, 0, 0.5965]], "relaxed_in": "r²SCAN", "starting_structure": "a calculated one from the Open Quantum Materials Database"}, "ground_state": {"method": "r²SCAN", "program": "dft", "energy_above_hull_meV_per_atom": 25, "magnetic_order": "none"}, "notes_on_the_results": {"notes": ["In r²SCAN the gap is only 0.07 eV, under our limit of 0.1 eV, below which the response to a field may not be converged. So the spectrum's numbers are only as calculated, and none but the number of lines counts as a value.", "The Born charges, as means over directions and each element's atoms, are 1.14 for Cu, 2.92 for Hg, 3.10 for Sn, −1.83 for Se and −2.32 for S. A line's dipole needn't follow from the mean Born charges, since their principal values run from −2.78 to −0.89 for Se and from −3.49 to −1.43 for S.", "Spin–orbit coupling closes the gap in r²SCAN, so these values, which leave it out, may be far off."]}, "run_times": {"this_property": ["r²SCAN DFPT Γ-point phonons, permittivity and Born charges with their ground state (8 atoms, 200 k-points, 14×14×14 k-mesh for the density and further k-points of its own for the field's response): 2.9 min on 16 vCPUs (AMD EPYC)."]}}